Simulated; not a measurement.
{"formula": "Cu2ZnGeSe4", "space_group": "I-42m", "property": "the gap and the moments in HISS, a hybrid with two range separations", "method": {"name": "a middle-range hybrid, starting from the crystal as relaxed in r²SCAN", "program": "dft", "run_in": "HISS", "in_general": "HISS has exact exchange only at middle range (Lucero et al., 2012). Spin–orbit coupling and zero-point motion are left out. Allowing for those, in our tests it usually beat HSE06 in main-group semiconductors above 1.5 eV (tetrahedral ones mostly within 0.3), copper and silver halides, and wide-gap ionic crystals, though there it stays too narrow. Narrower gaps were too wide, and transition-metal oxides' by up to 3 eV. The DFT code gives the levels and the moments, and our own scripts find the band edges among them.", "caveats": ["The authors of HISS fitted its three parameters partly to the band gaps of a small set of solids, and this crystal may have been among them."]}, "notes": ["The DFT code calculated the crystal as relaxed in r²SCAN, with no atom moved, in HISS, which has exact exchange only at middle range, on PBE: at most 36%, where two electrons are 0.8 Å apart, and none where they meet or are far apart."], "structure": {"cell": {"a": 5.58, "c": 11.187}, "sites": [["Cu", "4d", 0, 0.5, 0.25], ["Zn", "2a", 0, 0, 0], ["Ge", "2b", 0, 0, 0.5], ["Se", "8i", 0.2451, 0.2451, 0.3709]], "relaxed_in": "r²SCAN", "starting_structure": "a calculated one from the Materials Project"}, "values": {"band_gap_by_HISS_in_eV": 1.22, "excess_of_the_least_direct_gap_over_the_band_gap_by_HISS_in_eV": 0}, "notes_on_the_results": {"notes": ["Band gap (HISS): 1.22 eV, direct, at Γ. r²SCAN's own gap is 0.09 eV, and direct."]}, "run_times": {"this_calculation": ["HISS single point with band energies, 2 runs (8 atoms, 5×5×5 k-mesh): 69 s (bands at 2 k-points) and 3.9 min (bands at 3 k-points) on 16 vCPUs."]}}